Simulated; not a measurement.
{"formula": "PaPt5", "space_group": "F-43m", "property": "relaxed structure and formation energy", "method": {"name": "r²SCAN", "program": "dft", "known_error": "On compounds of Pa to Cm in our tests, with or without rVV10, it missed over 50 measured formation enthalpies by 0.07 to 0.08 eV per atom and 147 volumes by 2.2% on average."}, "notes": ["A learned potential took the relaxation's first steps, and DFT finished it. No distortion of lower symmetry was looked for, except any that an order of spins or orbitals brings, so the crystal may be unstable against one.", "The values with spin–orbit coupling rest on a further run, with no atom moved. All the others leave it out. With Pa to Cm we haven't tested the coupling's effect on the formation energy, which can differ much between functionals.", "The hull is built from a list of measured and predicted phases of these elements, in the same method. Most of those were relaxed by a learned potential and then loosely by DFT, which in a few left the potential's cell as it was.", "In our tests the cohesive energies of 22 transition metals missed by 0.4 eV per atom on average, and a compound carries its elements' errors in proportion.", "In our tests the cohesive energies of Th to Cm missed by up to 1 eV per atom.", "The states at the Fermi level are averaged over about 0.1 eV.", "A label such as Pt1 counts that element's sites, in the structure's order.", "Few compounds of Pa have been made, so a missing competing phase is likelier than usual.", "Protactinium has no stable isotope, so this crystal is radioactive.", "DFT can miss strong correlation in the 5f bands of protactinium, so the real states at the Fermi level may be quite different."], "values": {"formation_energy_eV_per_atom": -0.812, "energy_above_hull_meV_per_atom": 0, "cohesive_energy_eV_per_atom": 6.61, "band_gap_eV": 0.0, "states_at_fermi_level_per_eV_per_atom": 0.38, "unenhanced_sommerfeld_coefficient_mJ_per_K2_per_mol_of_atoms": 0.89, "density_g_per_cm3": 19.23, "volume_Å3_per_atom": 17.36, "magnetic_order": "none", "formation_energy_with_spin_orbit_eV_per_atom": -0.799, "band_gap_with_spin_orbit_eV": 0.0, "states_at_fermi_level_with_spin_orbit_per_eV_per_atom": 0.44, "dimensions_of_bonding": 3, "is_polar": false, "nearest_neighbours_Å": {"Pt–Pt": 2.63, "Pa–Pt": 3.1}, "neighbours": {"Pa": "16 Pt (12 at 3.10 and 4 at 3.23 Å)", "Pt1": "12 Pt at 3.10 Å and 4 Pa at 3.23 Å", "Pt2": "9 Pt (3 at 2.63, 3 at 2.65 and 3 at 3.10 Å) and 3 Pa at 3.10 Å [icosahedron]"}, "lowest_mixture_of_other_formulas": [{"formula": "PaPt4", "space_group": "Imma", "share_of_atoms": 0.625, "formation_energy_eV_per_atom": -0.929, "structure_is_from": "Alexandria"}, {"formula": "PaPt8", "space_group": "I4/mmm", "share_of_atoms": 0.375, "formation_energy_eV_per_atom": -0.557, "structure_is_by_analogy": true}], "energy_above_that_mixture_meV_per_atom": -22}, "structure": {"cell": {"a": 7.469}, "sites": [["Pa", "4a", 0, 0, 0], ["Pt", "4c", 0.25, 0.25, 0.25], ["Pt", "16e", 0.6245, 0.6245, 0.6245]], "relaxed_in": "r²SCAN", "before_relaxation": {"source": "a calculated one from the Materials Project", "space_group": "F-43m", "cell": {"a": 7.474}, "sites": [["Pa", "4a", 0, 0, 0], ["Pt", "4c", 0.25, 0.25, 0.25], ["Pt", "16e", 0.6245, 0.6245, 0.6245]]}}, "notes_on_the_results": {"notes": ["The formation energy is relative to tetragonal Pa and fcc Pt.", "Learned potentials relaxed some other structures of this formula and put them higher, and DFT didn't calculate them. The nearest is in space group P6/mmm, and is estimated to lie about 130 meV per atom higher.", "The relaxed crystal is itself among the listed phases, one from the Materials Project, and the Materials Project or the COD lists a sample in its space group.", "No lower state came from starting with parallel or opposed spins."]}, "run_times": {"relaxation_and_ground_state": ["r²SCAN single point, 10 runs: from 6 s (6 atoms, 7×7×7 k-mesh, light settings) to 77 s (12 atoms, 216 k-points, spin-polarised, light settings) on 4 vCPUs (AMD EPYC), summing to 4.3 min.", "r²SCAN relaxation (6 atoms, 7×7×7 k-mesh, 5 steps): 30 s on 4 vCPUs (AMD EPYC).", "r²SCAN single point with band energies (6 atoms, 432 k-points, bands at 83 k-points): 18 s on 4 vCPUs (AMD EPYC).", "r²SCAN single point with density of states (6 atoms, 6×6×6 k-mesh, 12×12×12 k-mesh for the density of states): 11 s on 4 vCPUs (AMD EPYC).", "r²SCAN+SOC single point with density of states (6 atoms, 6×6×6 k-mesh, 12×12×12 k-mesh for the density of states): 47 s on 16 vCPUs (Intel Xeon).", "Together these used 34 vCPU-minutes."]}}